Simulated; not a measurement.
{"formula": "Ti4NiRh", "space_group": "P4/mmm", "property": "relaxed structure and formation energy", "method": {"name": "r²SCAN", "program": "dft", "known_error": "On alloys and other crystals with few anions or none in our tests, it missed measured formation enthalpies by 0.05 eV per atom and volumes by 1.5% on average. Its competing phases and elements may have used one too. Put on one zero, their energies agreed within 0.13 meV per atom in nine of ten, but about one magnetic run in fifty ended in another state."}, "notes": ["A learned potential took the relaxation's first steps, and DFT finished it. No distortion of lower symmetry was looked for, except any that an order of spins or orbitals brings, so the crystal may be unstable against one.", "The hull is built from a list of measured and predicted phases of these elements, in the same method. Most of those were relaxed by a learned potential and then loosely by DFT, which in a few left the potential's cell as it was.", "In our tests the cohesive energies of 22 transition metals missed by 0.4 eV per atom on average, and a compound carries its elements' errors in proportion.", "The states at the Fermi level are averaged over about 0.1 eV.", "A label such as Ti1 counts that element's sites, in the structure's order.", "The formation energy is relative to ω-Ti (lower in r²SCAN than its usual form), ferromagnetic fcc Ni and fcc Rh.", "Our list of phases has no other structure of this formula, so none was compared."], "values": {"formation_energy_eV_per_atom": -0.466, "energy_above_hull_meV_per_atom": 7, "cohesive_energy_eV_per_atom": 5.27, "band_gap_eV": 0.0, "states_at_fermi_level_per_eV_per_atom": 0.6, "unenhanced_sommerfeld_coefficient_mJ_per_K2_per_mol_of_atoms": 1.42, "density_g_per_cm3": 6.58, "volume_Å3_per_atom": 14.84, "magnetic_order": "none", "dimensions_of_bonding": 3, "is_polar": false, "nearest_neighbours_Å": {"Ti–Ni": 2.61, "Ti–Rh": 2.67}, "neighbours": {"Ti1": "4 Rh at 2.67 Å and 9 Ti (4 at 2.77, 4 at 3.03 and 1 at 3.19 Å)", "Ti2": "4 Ni at 2.61 Å and 9 Ti (4 at 2.77, 1 at 2.99 and 4 at 3.03 Å)", "Ni": "8 Ti at 2.61 Å and 4 Ni at 3.03 Å", "Rh": "8 Ti at 2.67 Å and 4 Rh at 3.03 Å"}, "lowest_mixture_of_other_formulas": [{"formula": "Ti2Ni", "space_group": "Fd-3m", "share_of_atoms": 0.5, "formation_energy_eV_per_atom": -0.28, "structure_is_from": "the Materials Project"}, {"formula": "Ti2Rh", "space_group": "I4/mmm", "share_of_atoms": 0.5, "formation_energy_eV_per_atom": -0.667, "structure_is_from": "the Materials Project"}], "energy_above_that_mixture_meV_per_atom": 7}, "structure": {"cell": {"a": 3.03, "c": 9.701}, "sites": [["Ti", "2g", 0, 0, 0.3355], ["Ti", "2h", 0.5, 0.5, 0.1543], ["Ni", "1a", 0, 0, 0], ["Rh", "1d", 0.5, 0.5, 0.5]], "relaxed_in": "r²SCAN", "before_relaxation": {"source": "a calculated one from the Open Quantum Materials Database", "space_group": "P4/mmm", "cell": {"a": 3.037, "c": 9.717}, "sites": [["Ti", "2g", 0, 0, 0.335], ["Ti", "2h", 0.5, 0.5, 0.1557], ["Ni", "1a", 0, 0, 0], ["Rh", "1d", 0.5, 0.5, 0.5]]}}, "notes_on_the_results": {"notes": ["The relaxed crystal is itself among the listed phases, one from OQMD.", "No lower state came from starting with parallel or opposed spins."]}, "run_times": {"relaxation_and_ground_state": ["The learned potential PET-OMat, first guess at the structure, which DFT may not use (6 atoms): 21 s on 4 vCPUs (AMD EPYC).", "r²SCAN single point, 12 runs: from 7 s (6 atoms, 384 k-points, light settings) to 34 s (12 atoms, 200 k-points, spin-polarised, light settings) on 4 vCPUs (AMD EPYC), summing to 3.2 min.", "r²SCAN relaxation (6 atoms, 432 k-points, 5 steps): 12 s on 4 vCPUs (AMD EPYC).", "r²SCAN relaxation (6 atoms, 972 k-points, 4 steps): 9 s on 16 vCPUs (AMD EPYC).", "r²SCAN single point with band energies (6 atoms, 486 k-points, bands at 234 k-points): 15 s on 4 vCPUs (AMD EPYC).", "Together these used 19 vCPU-minutes."]}}